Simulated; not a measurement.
{"formula": "Sr3Rh4Ga2", "space_group": "C2/m", "property": "Bader charges", "method": {"name": "r²SCAN, with Bader's analysis of the density", "program": "our DFT code", "known_error": "In our tests on over 100 crystals, our DFT code's and VASP's mean charges of an element differed by 0.01 e in the median, and by about 0.3 e at most, in perchlorates, where our DFT code's match a calculation with all the electrons."}, "notes": ["Sites are numbered by element in the order of the structure's list, and are given only where an element's atoms differ by 0.05 e or more.", "A Bader charge is not an oxidation state: in a salt it's usually smaller, and in an alloy it also counts how the atoms share the space.", "Our own script averages the atoms' charges, and gives any maximum of the density on a bond between two like atoms of a non-metal or metalloid to those atoms.", "Electrons between the atoms, as in an electride, count as an atom's unless the density has a maximum there."], "structure": {"cell": {"a": 11.089, "b": 4.166, "c": 8.801, "beta": 100.73}, "sites": [["Sr", "2a", 0, 0, 0], ["Sr", "4i", 0.3729, 0, 0.6242], ["Rh", "4i", 0.083, 0, 0.6341], ["Rh", "4i", 0.257, 0, 0.9146], ["Ga", "4i", 0.3295, 0, 0.221]], "relaxed_in": "r²SCAN", "starting_structure": "a calculated one from the Alexandria database"}, "values": {"mean_charges_e": {"Sr": 1.31, "Rh": -1.01, "Ga": 0.07}, "charges_of_unlike_sites_e": {"Sr1": 1.35, "Sr2": 1.28, "Rh1": -1.15, "Rh2": -0.88}, "mean_basin_volumes_Å3": {"Sr": 19.9, "Rh": 25.3, "Ga": 19.5}}, "ground_state": {"method": "r²SCAN", "program": "our DFT code", "energy_above_hull_meV_per_atom": 32, "magnetic_order": "none"}, "run_times": {"this_property": ["Our DFT code, r²SCAN single point with Bader charges (9 atoms, 480 k-points): 11 s on 16 vCPUs (AMD EPYC)."]}}